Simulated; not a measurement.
{"formula": "C10H6Cl3NO2S", "space_group": "P-1", "property": "spin–orbit splittings at the band edges", "method": {"name": "r²SCAN with spin–orbit coupling", "program": "dft", "known_error": "In our tests on 11 semiconductors with no atom heavier than tellurium, r²SCAN's split-off energies were typically 5% under the measured ones (in Carrier and Wei, arXiv:cond-mat/0403409), while its gaps are usually too narrow, and its spin splittings have had only one test against measurement (Sakano et al., arXiv:1205.3005)."}, "notes": ["The bands, and so the gap, were made self-consistent with spin–orbit coupling, with no atom moved.", "The crystal has an inversion, which with time reversal keeps every level twofold, so no band's spins are split.", "Coordinates of k are in the reciprocal axes of the conventional cell."], "caution": "The crystal's structure or ground state is in some doubt; see the notes after the results.", "values": {"r²SCAN_gap_without_the_coupling_eV": 1.52, "r²SCAN_gap_with_the_coupling_eV": 1.52, "valence_top_at": "zone-boundary point k = (0, 0, 0.5)", "conduction_bottom_at": "near k = (−0.13, 0.44, 0.04)", "valence_spin_splitting_meV": 0, "valence_spin_splitting_coefficient_α_eV_Å": 0, "conduction_spin_splitting_meV": 0, "conduction_spin_splitting_coefficient_α_eV_Å": 0}, "structure": {"cell": {"a": 5.493, "b": 8.468, "c": 12.141, "alpha": 97.44, "beta": 89.58, "gamma": 91.64}, "sites": [["C", "2i", 0.0156, 0.3563, 0.2262], ["C", "2i", 0.0516, 0.2823, 0.1109], ["C", "2i", 0.0716, 0.7538, 0.0813], ["C", "2i", 0.0815, 0.8397, 0.2673], ["C", "2i", 0.1021, 0.6851, 0.9718], ["C", "2i", 0.1107, 0.0824, 0.7727], ["C", "2i", 0.1265, 0.1328, 0.8888], ["C", "2i", 0.1641, 0.3785, 0.4087], ["C", "2i", 0.1946, 0.7405, 0.1783], ["C", "2i", 0.3607, 0.3121, 0.4731], ["H", "2i", -0.0176, 0.3522, 0.4396], ["H", "2i", 0.1854, 0.5072, 0.409], ["H", "2i", 0.2483, 0.6034, 0.9488], ["H", "2i", 0.3373, 0.1833, 0.4705], ["H", "2i", 0.3518, 0.3651, 0.56], ["H", "2i", 0.4602, 0.6603, 0.5603], ["O", "2i", 0.1403, 0.5484, 0.7443], ["O", "2i", 0.1784, 0.3055, 0.2943], ["N", "2i", 0.2881, 0.0888, 0.9558], ["S", "2i", 0.2935, 0.1567, 0.0869], ["Cl", "2i", 0.1667, 0.8564, 0.402], ["Cl", "2i", 0.3001, 0.9544, 0.6978], ["Cl", "2i", 0.4361, 0.6243, 0.1944]], "relaxed_in": "r²SCAN+rVV10", "starting_structure": "a measured one from the Crystallography Open Database"}, "ground_state": {"method": "r²SCAN+rVV10", "program": "dft", "energy_above_hull_meV_per_atom": 317, "magnetic_order": "none"}, "notes_on_the_results": {"notes": ["Without the coupling, neither edge is a threefold level that lies clear of the other bands, so no split-off energy is given.", "The remaining notes are on the crystal's structure and ground state.", "Its volume ends 7% smaller than in the measured structure from which it began. The calculation leaves out thermal and zero-point expansion.", "In our tests on crystals of molecules, so narrow a gap in r²SCAN+rVV10 was typically 25 to 40% narrower than HSE06's, which may itself be too narrow."]}, "run_times": {"this_property": ["r²SCAN single point, 2 runs (46 atoms): 8 s (20 k-points) and 24 s (80 k-points) on 16 vCPUs (AMD EPYC).", "r²SCAN single point with band energies, 2 runs (46 atoms, 20 k-points): 13 s (bands at 22 k-points) and 18 s (bands at 52 k-points) on 16 vCPUs (AMD EPYC).", "r²SCAN+SOC single point with band energies (46 atoms, 20 k-points, with a search for the band edges over many further k-points): 43 s on 16 vCPUs (Intel Xeon).", "Together these used 28 vCPU-minutes."]}}